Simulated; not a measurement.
{"formula": "Hf2Ta2C3", "space_group": "C2/m", "property": "surface energy and work function", "of": {"face": "(0 0 1)", "termination": "Ta, with C at 0.56 Å beneath it as cut"}, "method": {"name": "r²SCAN on a slab", "program": "dft", "known_error": "In our r²SCAN tests, work functions were 0.2 eV too low on average and up to 0.7 (37 faces of 16 crystals), and five elements' mean surface energies within 21% of measurement; compounds' are untested."}, "notes": ["The surface stress is rough: in our test on one face of a metal, it went from 0.8 to 1.9 N/m with the mesh and the thickness.", "The slab is bare and stoichiometric. A learned potential (PET-OMat) chose its cut and starting positions, from which r²SCAN relaxed it. A reconstruction may have been missed, and no other thickness was tried.", "The values leave out spin–orbit coupling."], "values": {"surface_energy_J_per_m2": 2.52, "work_function_eV": 3.89, "tensile_surface_stress_averaged_over_directions_N_per_m": 1.7, "outer_atoms_move_out_from_slab_middle_A": {"Ta": -0.14}}, "structure": {"cell": {"a": 10.821, "b": 3.225, "c": 5.486, "beta": 103.78}, "sites": [["Hf", "4i", 0.3798, 0, 0.1377], ["Ta", "4i", 0.138, 0, 0.3568], ["C", "2a", 0, 0, 0], ["C", "4i", 0.2505, 0, 0.7484]], "relaxed_in": "r²SCAN", "starting_structure": "a calculated one from the Alexandria database", "slab": {"atoms": 21, "thickness_A": 16.0, "surface_cell": {"a": 3.23, "b": 5.65, "gamma": 73.4}}}, "ground_state": {"method": "r²SCAN", "program": "dft", "energy_above_hull_meV_per_atom": 39, "magnetic_order": "none"}, "notes_on_the_results": {"notes": ["The cut breaks 22.9 Hf–Ta (3.25 Å), 17.2 Ta–Ta (3.02 to 3.69 Å) and 11.5 Ta–C (2.20 Å) bonds per nm², for the two new faces together."]}, "run_times": {"this_property": ["The learned potential PET-OMat, first guess at the structure, which DFT may not use (7 atoms): 8 s on 4 vCPUs (Intel Xeon).", "The learned potential PET-OMat, screening and relaxations of candidate slabs, 4 runs (at most 112 atoms): from 26 s (1 face) to 95 s (15 faces) on 16 vCPUs, summing to 3.6 min.", "r²SCAN relaxation in a fixed cell, 2 runs (cell with vacuum, 6 steps): 67 s (21 atoms, 84 k-points) and 2.2 min (28 atoms, 72 k-points) on 4 vCPUs (AMD EPYC 9R45).", "r²SCAN single point, 3 runs: from 1.7 min (7 atoms, 2,176 k-points) to 5.0 min (28 atoms, 136 k-points, cell with vacuum) on 4 vCPUs (Intel Xeon), summing to 8.7 min.", "r²SCAN single point (7 atoms, 2,210 k-points): 23 s on 16 vCPUs (AMD EPYC).", "r²SCAN relaxation in a fixed cell, 2 runs (cell with vacuum): 45 s (21 atoms, 84 k-points, 5 steps) and 2.3 min (42 atoms, 42 k-points, 6 steps) on 16 vCPUs (Intel Xeon).", "r²SCAN single point, 4 runs: from 33 s (14 atoms, 1,170 k-points) to 65 s (42 atoms, 90 k-points, cell with vacuum) on 16 vCPUs, summing to 3.1 min.", "Together these used 3.5 vCPU-hours.", "These runs were for 4 cuts of its faces together."]}}